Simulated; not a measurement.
{"formula": "MgP8N14", "space_group": "Cmcm", "property": "effective masses", "method": {"name": "r²SCAN without spin–orbit coupling or phonons, as the bare bands' conductivity masses, averaged over each edge's carriers at 300 K", "program": "The DFT code and BoltzTraP2 26.3.1", "known_error": "In our tests against HSE06 with spin–orbit coupling, r²SCAN's mean masses were 8% off for the electrons of 12 semiconductors and 13% off for the holes of nine, which were mostly too light."}, "notes": ["A carrier's mass is the harmonic mean over directions.", "The distance to the next band is the least at one k-point, among the states within 0.1 eV of the edge.", "Values are capped at 50 mₑ. A heavier mass is only rough, and the interpolation's noise can make it far too light.", "Coordinates of k are in the reciprocal axes of the conventional cell.", "The remaining notes are on the crystal's structure and ground state.", "The gap in r²SCAN is typically 20 to 30% too narrow, by our tests."], "values": {"electron_mass_mₑ": 0.67, "electron_masses_by_direction_mₑ": {"along c": 0.37, "along b": 1.1, "along a": 1.2}, "electron_density_of_states_mass_mₑ": 0.86, "effective_density_of_conduction_states_at_300_K_per_cm3": 2e+19, "conduction_bottom_at": "Γ", "distance_to_the_next_conduction_band_eV": 0.12, "hole_mass_mₑ": 2.9, "hole_masses_by_direction_mₑ": {"along b": 1.3, "along a": 4.3, "along c": "over 50"}, "hole_density_of_states_mass_mₑ": 6.2, "effective_density_of_valence_states_at_300_K_per_cm3": 3.9e+20, "valence_top_at": "near k = (0.56, 0, 0.33)", "distance_to_the_next_valence_band_eV": 0.0}, "structure": {"cell": {"a": 8.415, "b": 5.039, "c": 23.232}, "sites": [["Mg", "4a", 0, 0, 0], ["P", "16h", 0.1676, 0.1616, 0.1865], ["P", "16h", 0.1716, 0.4746, 0.0803], ["N", "8f", 0, 0.0494, 0.1702], ["N", "8f", 0, 0.4027, 0.5646], ["N", "8g", 0.2158, 0.2065, 0.25], ["N", "16h", 0.1889, 0.1717, 0.0574], ["N", "16h", 0.2012, 0.4535, 0.1534]], "relaxed_in": "r²SCAN", "starting_structure": "a calculated one from the Open Quantum Materials Database"}, "ground_state": {"method": "r²SCAN", "program": "dft", "energy_above_hull_meV_per_atom": 0, "magnetic_order": "none"}, "notes_on_the_results": {"notes": ["Holes, whose edge lies at a point near k = (0.56, 0, 0.33): 1.26 mₑ along b, 4.32 along a and 200 along c, with a harmonic mean of 2.92. Their density-of-states mass, with all bands and valleys, is 6.21 mₑ. Two bands meet at the edge."]}, "run_times": {"this_property": ["r²SCAN single point with band energies, 6 runs (46 atoms, 25 k-points): from 22 s (bands at 39 k-points) to 89 s (bands at 320 k-points) on 16 vCPUs (AMD EPYC), summing to 6.1 min.", "r²SCAN single point with band energies (46 atoms, 25 k-points, bands at 1 k-point): 23 s on 4 vCPUs (AMD EPYC).", "BoltzTraP2, band interpolation and Boltzmann transport (46 atoms, 6 bands, 655 irreducible k-points): 15 s on 4 vCPUs (AMD EPYC).", "Together these used 1.7 vCPU-hours."]}}